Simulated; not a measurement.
{"formula": "Ca3GeO", "space_group": "Pm-3m", "property": "surface energy and band edges", "of": {"face": "(1 0 0)", "termination": "half a plane of Ca2O, with CaGe at 2.35 Å beneath it as cut"}, "method": {"name": "r²SCAN on a slab, with HSE06 for the band edges that are marked so", "program": "dft", "known_error": "In our tests on ten faces, ionisation energies were on average 0.4 eV off in HSE06 and 0.8 in r²SCAN, and up to 1.1 and 1.7 too low (MgO), and seven faces' affinities 0.3 and 0.4 eV off on average, and up to 0.9 and 1.2; the surface energy is untested."}, "notes": ["The band edges given are the crystal's own.", "The surface stress is rough: in our test on one face of a metal, it went from 0.8 to 1.9 N/m with the mesh and the thickness.", "The cut leaves half of one plane on each side, and a face that ends in a whole plane can have very different values.", "The cut breaks 18.1 Ca–Ge (3.33 Å) and 9.0 Ca–O (2.35 Å) bonds per nm², for the two new faces together.", "The slab is bare and stoichiometric. A learned potential (PET-OMat) chose its cut and starting positions, from which r²SCAN relaxed it, with its middle held. A reconstruction may have been missed.", "The remaining notes are on the crystal's structure and ground state.", "A measured crystal that otherwise matches it is reported with a distortion to a lower symmetry, which the calculated one lacks."], "caution": "Some of these results are doubtful; see the notes after them.", "values": {"surface_energy_J_per_m2": 1.01, "ionisation_energy_eV": 1.57, "electron_affinity_eV": 1.33, "ionisation_energy_hse06_eV": 1.54, "electron_affinity_hse06_eV": 1.05, "work_function_eV": 1.75, "gap_at_face_eV": 0.0, "tensile_surface_stress_averaged_over_directions_N_per_m": 0.7, "outer_atoms_move_out_from_slab_middle_A": {"Ca": {"least": -0.39, "greatest": -0.21}, "O": -0.16}}, "structure": {"cell": {"a": 4.704}, "sites": [["Ca", "3c", 0, 0.5, 0.5], ["Ge", "1a", 0, 0, 0], ["O", "1b", 0.5, 0.5, 0.5]], "relaxed_in": "r²SCAN", "starting_structure": "a calculated one from the Materials Project", "slab": {"atoms": 50, "thickness_A": 23.5, "surface_cell": {"a": 4.7, "b": 9.41, "gamma": 90.0}}}, "ground_state": {"method": "r²SCAN", "program": "dft", "energy_above_hull_meV_per_atom": 0, "magnetic_order": "none"}, "notes_on_the_results": {"notes": ["The ionisation energy lies outside the usual range, so it may be wrong.", "The face has states of its own at the Fermi level. Moments or a larger reconstruction could open a gap and lower the energy.", "In the slab's middle the Fermi level lies 0.2 eV under the crystal's gap. In a thick crystal, charge would pass between the face and the inside and bend the bands, so the ionisation energy and the affinity may be too low by about as much.", "HSE06 was run on a mesh that is coarse for a slab with no gap, so its band edges are less sure.", "Another cut of this face, which the learned potential puts about as low or lower, wasn't calculated to the end or failed a check.", "The remaining notes are on the crystal's structure and ground state.", "In r²SCAN, a gap as narrow as this crystal's is often half the real one, or less."]}, "run_times": {"this_property": ["The learned potential PET-OMat, first guess at the structure, which DFT may not use (5 atoms): 10 s on 4 vCPUs (Intel Xeon).", "The learned potential PET-OMat, screening and relaxations of candidate slabs, 3 runs (at most 128 atoms): from 30 s (1 face) to 2.5 min (7 faces) on 16 vCPUs, summing to 3.9 min.", "r²SCAN relaxation in a fixed cell, 7 runs (cell with vacuum): from 2.0 min (25 atoms, 20 k-points, 6 steps) to 22 min (90 atoms, 9 k-points, 8 steps) on 16 vCPUs (AMD EPYC), summing to 60 min.", "r²SCAN single point, 10 runs: from 8 s (5 atoms, 330 k-points) to 2.4 min (25 atoms, 36 k-points, cell with vacuum) on 4 vCPUs, summing to 6.7 min.", "r²SCAN single point, 10 runs: from 21 s (10 atoms, 1,008 k-points) to 4.9 min (45 atoms, 72 k-points, cell with vacuum) on 16 vCPUs, summing to 20 min.", "r²SCAN single point with band energies, 2 runs (cell with vacuum): 1.8 min (35 atoms, 30 k-points, bands at 22 k-points) and 12 min (90 atoms, 9 k-points, bands at 12 k-points) on 16 vCPUs (AMD EPYC).", "r²SCAN single point with band energies, 2 runs (5 atoms, bands at 1 k-point): 3 s (128 k-points) and 7 s (256 k-points) on 4 vCPUs.", "HSE06 single point, 3 runs: from 9 s (5 atoms, 128 k-points) to 12 min (30 atoms, 15 k-points, cell with vacuum) on 16 vCPUs, summing to 19 min.", "HSE06 single point (60 atoms, 4 k-points, cell with vacuum): 83 min on 32 vCPUs (Intel Xeon).", "HSE06 single point with band energies (5 atoms, 128 k-points, bands at 2 k-points): 15 s on 16 vCPUs (AMD EPYC).", "Together these used 76 vCPU-hours.", "These runs were for 5 cuts of its faces together."]}}